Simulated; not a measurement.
{"material": "amorphous SiO₂/largely crystalline HfO₂ with an oxide layer of 50% In and 50% Nd", "family": "dipole layers between amorphous silica and largely crystalline hafnia", "design": {"dopant": "Nd", "codopant": "In", "share": 50}, "added_cations_1e14_per_cm2": {"In": 3.63, "Nd": 3.63}, "method": "Learned potentials made this structure. NEP89 quenched the two films, and PET-MAD relaxed them, and then, with every mass set to 25 u, melted the middle of the stack at 5000 K, held it at 3200 K for 4.5 ps, cooled it to 1400 K in 9 ps and then to 100 K, and relaxed it. r²SCAN in our DFT code at 500 eV (PAW, Γ point, dipole correction) then relaxed it for up to 12 steps, towards 0.12 eV/Å. Atoms tagged 0 stayed where the potentials put them, and those tagged 2 moved as one body. The undoped stacks' and crystalline oxides' values were calculated beforehand in our DFT code, with the same PAW files. A threshold shift is the vacuum step of a blank, which is the same stack with a layer of HfO₂, less this stack's. The learned potential is poor for open 4f shells, so it melted La in place of Nd, and only the DFT relaxation tells the two apart. There Nd is trivalent, with its 4f electrons held in the core, so their levels are left out of the gap.", "check_against_measurements": "This method missed its check: for six elements, differences between mean shifts were 0.32 V off, where 0.25 was allowed and predicting no change gives 0.44. That supports a large change's direction, and not its size. The other quantities are unchecked. No measured shift was compared for In. No measured shift was compared for Nd.", "limits": "There is no silicon channel, gate metal or fixed charge, and the layer was put at the interface by hand. The potentials have no explicit long-range electrostatics. PET-MAD's energies favour large dipoles more than r²SCAN's do, so it probably exaggerates differences between layers. The slab's free faces can set its gap. The melt's height is fixed by an assumed volume for each oxide, which the added thickness mostly repeats.", "note": "This is one small glass. Its step scatters from glass to glass by 0.6 to 1.2 V, depending on the layer, so only the mean of many is a prediction. A state's shares are as our DFT code divides it among the atoms, and another division would give other shares.", "caution": "Some of these results are doubtful; see the notes after them.", "zero_of_the_shifts": "The blank only adds HfO₂ to HfO₂, which should shift nothing, yet its vacuum step lies 0.26 ± 0.05 V from that of the stack with no layer, for an unknown cause. So the zero of these shifts is unsure by about that much, and those from the blank were mostly more negative than the measured ones.", "threshold_shift_of_all_cells_V": {"mean": -0.443, "standard_error": 0.072, "cells": 127, "mean_from_the_stack_with_no_layer": -0.181}, "r2SCAN": {"vacuum_step_hafnia_less_silica_eV": -2.569, "slab_gap_eV": 2.752, "highest_filled_state_shares": {"O": 0.95, "Si": 0.04, "Hf": 0.0, "Nd": 0.01, "In": 0.0}, "lowest_empty_state_shares": {"O": 0.55, "Si": 0.02, "Hf": 0.1, "Nd": 0.02, "In": 0.3}, "threshold_shift_V": 1.02, "largest_force_left_eV_per_angstrom": 0.067, "dopants": {"In": {"effective_coordination_number": 4.44, "oxygen_bond_angstrom": 2.107, "share_of_its_oxygens_on_Si": 0.53, "share_of_its_oxygens_on_Hf": 0.47}, "Nd": {"effective_coordination_number": 4.81, "oxygen_bond_angstrom": 2.346, "share_of_its_oxygens_on_Si": 0.63, "share_of_its_oxygens_on_Hf": 0.32}}, "Si_O_Si_bridges": 40, "oxygens_on_one_Si": 16, "O_O_bonds": 0}, "structure_from_the_learned_potentials": {"cell_angstrom": [10.5, 10.5, 29.0], "elements": "O O Si O O O O O O O Si O O O Si Si O O Si Si O O Si Si O O Si O Si Si O Si Si Si Si Si O Si Si O Si O Si O O O O O Si O O O O O O Si O O O O O O O Si O O Si O O O O O Hf O O Hf O O O O O Hf Hf Hf O Hf O O O O Hf O O O Hf O O Hf Hf O O O O O O O Hf O O O Hf Hf Hf O O O O O O O O Hf O O O Hf Hf Hf O Hf O Hf O O Hf O O O O Hf Hf Hf O O O O Nd O O O In Nd O O O O O Nd Nd In O In In O", "tags": "01011101001011010000100101111100011100000000010100001111011111011111100021121221221111222221221111221121121221112112212122112112122221121122122111111111111111111111", "positions_angstrom": [[8.918, 8.432, 8.211], [6.744, 6.407, 13.702], [9.775, 1.052, 6.977], [7.674, 9.86, 9.986], [0.915, 7.573, 16.39], [5.53, 0.334, 10.945], [4.837, 8.443, 7.809], [9.639, 6.614, 12.51], [6.283, 1.078, 8.425], [0.777, 1.049, 6.39], [4.196, 6.757, 11.227], [5.702, 6.305, 5.38], [0.762, 0.523, 11.128], [4.888, 6.603, 9.788], [7.134, 6.383, 6.253], [1.112, 4.286, 13.542], [3.78, 4.45, 5.126], [2.109, 9.531, 5.265], [1.842, 8.138, 6.106], [5.511, 2.351, 7.779], [4.542, 8.298, 11.71], [2.535, 3.349, 7.079], [4.111, 5.93, 5.776], [8.643, 3.332, 10.235], [6.579, 3.515, 7.556], [6.804, 9.793, 14.731], [0.422, 1.442, 9.875], [2.557, 6.563, 11.076], [8.034, 9.072, 15.474], [8.7, 8.584, 9.785], [4.159, 5.885, 7.4], [8.142, 3.76, 7.278], [2.794, 3.078, 8.648], [5.62, 5.226, 13.597], [1.861, 6.727, 15.281], [9.194, 6.069, 11.058], [8.94, 2.442, 6.678], [2.239, 0.499, 5.963], [9.228, 8.556, 6.62], [8.087, 7.658, 5.851], [5.133, 6.892, 8.243], [8.111, 5.044, 6.253], [3.501, 2.99, 5.815], [4.367, 2.756, 8.848], [4.866, 2.257, 6.305], [10.111, 2.727, 10.464], [2.849, 6.98, 5.457], [1.276, 4.367, 11.946], [3.508, 9.333, 8.138], [3.264, 0.193, 7.244], [6.653, 6.576, 7.795], [2.259, 8.384, 7.675], [8.169, 7.118, 10.331], [0.117, 5.88, 10.209], [1.183, 5.839, 14.089], [4.242, 9.847, 11.16], [0.204, 7.961, 6.163], [2.357, 4.421, 9.516], [7.543, 2.104, 10.45], [4.761, 5.645, 12.239], [3.215, 10.382, 12.266], [10.288, 3.669, 14.26], [8.663, 4.085, 8.789], [6.798, 0.715, 9.948], [3.486, 9.66, 9.718], [10.048, 8.808, 10.583], [1.567, 5.283, 10.641], [1.836, 1.907, 9.189], [8.451, 4.603, 11.235], [9.102, 10.183, 6.368], [2.8, 1.732, 5.032], [9.939, 0.973, 8.597], [10.362, 8.069, 23.541], [5.066, 2.858, 20.011], [1.204, 2.367, 16.686], [6.861, 2.821, 23.543], [1.719, 2.781, 20.048], [1.614, 4.114, 23.915], [3.361, 1.346, 22.154], [6.686, 5.176, 18.154], [10.36, 9.32, 21.957], [3.361, 2.82, 23.541], [5.179, 1.498, 18.523], [0.081, 9.114, 19.674], [1.488, 5.329, 20.225], [10.098, 3.552, 16.255], [8.612, 1.675, 23.968], [3.361, 6.597, 22.156], [6.862, 6.596, 22.155], [8.61, 9.364, 23.915], [8.612, 5.484, 22.443], [8.711, 10.093, 19.944], [10.362, 6.598, 22.152], [1.61, 1.673, 23.966], [1.665, 1.506, 18.452], [8.65, 4.86, 20.261], [4.27, 1.479, 14.789], [10.456, 3.901, 19.878], [3.362, 8.07, 23.543], [5.111, 1.674, 23.967], [5.656, 2.369, 16.828], [9.32, 8.582, 14.546], [10.361, 1.347, 22.155], [5.128, 0.107, 20.328], [7.325, 2.262, 19.079], [5.112, 6.924, 23.967], [5.246, 6.628, 18.596], [6.86, 9.319, 21.959], [10.36, 4.071, 21.961], [8.632, 2.273, 16.475], [6.718, 9.281, 19.8], [8.562, 1.012, 18.094], [6.863, 8.069, 23.542], [4.629, 7.704, 17.118], [9.09, 5.39, 16.031], [5.107, 4.114, 23.916], [8.608, 4.116, 23.917], [3.412, 5.589, 18.544], [6.862, 1.347, 22.156], [5.166, 5.32, 20.358], [8.614, 6.923, 23.968], [5.111, 0.233, 22.442], [1.948, 8.08, 19.284], [1.582, 10.482, 20.312], [3.361, 4.07, 21.958], [3.38, 4.03, 19.84], [6.801, 4.036, 19.826], [1.61, 0.234, 22.44], [4.913, 8.117, 19.925], [5.111, 5.484, 22.443], [5.11, 9.364, 23.916], [8.61, 0.235, 22.442], [6.861, 4.069, 21.96], [3.403, 0.255, 18.336], [3.373, 9.409, 19.835], [1.609, 9.364, 23.914], [0.112, 4.744, 18.028], [8.788, 10.056, 16.54], [3.361, 9.318, 21.958], [10.361, 2.82, 23.543], [1.456, 6.35, 18.211], [1.61, 5.484, 22.443], [1.61, 6.924, 23.968], [10.065, 7.388, 18.762], [0.379, 10.281, 18.001], [4.627, 5.551, 14.864], [0.901, 9.034, 12.223], [7.51, 7.673, 16.121], [1.04, 10.459, 14.286], [10.065, 2.139, 18.929], [8.714, 6.46, 14.308], [6.512, 1.727, 14.804], [6.108, 3.71, 13.727], [2.746, 7.842, 14.56], [6.653, 10.475, 18.183], [7.168, 7.576, 18.971], [3.374, 2.772, 18.179], [5.05, 7.954, 14.985], [3.732, 3.615, 15.952], [2.573, 1.206, 13.742], [2.209, 5.57, 16.382], [8.426, 6.475, 17.703], [0.337, 9.554, 15.953], [2.324, 3.296, 14.004]]}, "structure_after_r2SCAN": {"cell_angstrom": [10.5, 10.5, 29.0], "elements": "O O Si O O O O O O O Si O O O Si Si O O Si Si O O Si Si O O Si O Si Si O Si Si Si Si Si O Si Si O Si O Si O O O O O Si O O O O O O Si O O O O O O O Si O O Si O O O O O Hf O O Hf O O O O O Hf Hf Hf O Hf O O O O Hf O O O Hf O O Hf Hf O O O O O O O Hf O O O Hf Hf Hf O O O O O O O O Hf O O O Hf Hf Hf O Hf O Hf O O Hf O O O O Hf Hf Hf O O O O Nd O O O In Nd O O O O O Nd Nd In O In In O", "tags": "01011101001011010000100101111100011100000000010100001111011111011111100021121221221111222221221111221121121221112112212122112112122221121122122111111111111111111111", "positions_angstrom": [[8.918, 8.432, 8.211], [6.915, 6.654, 13.469], [9.775, 1.052, 6.977], [7.749, 9.914, 10.002], [1.211, 7.859, 16.173], [5.576, 0.366, 10.924], [4.837, 8.443, 7.809], [9.851, 6.662, 12.425], [6.283, 1.078, 8.425], [0.777, 1.049, 6.39], [4.228, 6.836, 11.197], [5.702, 6.305, 5.38], [0.745, 0.619, 11.155], [4.957, 6.61, 9.793], [7.134, 6.383, 6.253], [1.395, 4.524, 13.42], [3.78, 4.45, 5.126], [2.109, 9.531, 5.265], [1.842, 8.138, 6.106], [5.511, 2.351, 7.779], [4.611, 8.366, 11.689], [2.535, 3.349, 7.079], [4.111, 5.93, 5.776], [8.663, 3.382, 10.243], [6.579, 3.515, 7.556], [7.084, 10.08, 14.522], [0.411, 1.48, 9.862], [2.604, 6.659, 10.972], [8.35, 9.368, 15.214], [8.777, 8.635, 9.789], [4.159, 5.885, 7.4], [8.142, 3.76, 7.278], [2.794, 3.078, 8.648], [5.816, 5.442, 13.495], [2.196, 6.994, 15.092], [9.288, 6.126, 11.001], [8.94, 2.442, 6.678], [2.239, 0.499, 5.963], [9.228, 8.556, 6.62], [8.087, 7.658, 5.851], [5.133, 6.892, 8.243], [8.111, 5.044, 6.253], [3.501, 2.99, 5.815], [4.367, 2.756, 8.848], [4.866, 2.257, 6.305], [10.128, 2.776, 10.452], [2.849, 6.98, 5.457], [1.362, 4.479, 11.831], [3.508, 9.333, 8.138], [3.264, 0.193, 7.244], [6.653, 6.576, 7.795], [2.259, 8.384, 7.675], [8.224, 7.184, 10.359], [0.154, 5.92, 10.076], [1.541, 6.09, 13.91], [4.284, 9.897, 11.117], [0.204, 7.961, 6.163], [2.395, 4.47, 9.436], [7.564, 2.148, 10.452], [4.784, 5.757, 12.246], [3.259, 10.465, 12.204], [10.602, 3.939, 14.2], [8.663, 4.085, 8.789], [6.846, 0.747, 9.934], [3.499, 9.677, 9.709], [10.152, 8.837, 10.534], [1.62, 5.382, 10.517], [1.838, 1.921, 9.199], [8.521, 4.673, 11.231], [9.102, 10.183, 6.368], [2.8, 1.732, 5.032], [9.939, 0.973, 8.597], [10.734, 8.503, 23.317], [5.433, 3.295, 19.81], [1.601, 2.798, 16.498], [7.234, 3.255, 23.319], [2.061, 3.21, 19.839], [1.987, 4.548, 23.691], [3.734, 1.78, 21.93], [7.036, 5.586, 17.936], [10.732, 9.754, 21.733], [3.734, 3.254, 23.317], [5.541, 1.928, 18.323], [0.438, 9.532, 19.47], [1.847, 5.755, 20.024], [10.382, 3.864, 16.152], [8.984, 2.109, 23.743], [3.734, 7.031, 21.931], [7.235, 7.03, 21.931], [8.982, 9.798, 23.691], [8.984, 5.918, 22.218], [9.065, 10.52, 19.756], [10.735, 7.032, 21.927], [1.983, 2.107, 23.741], [2.025, 1.934, 18.253], [9.011, 5.299, 20.045], [4.518, 1.712, 14.659], [10.812, 4.327, 19.66], [3.734, 8.504, 23.318], [5.484, 2.108, 23.743], [5.958, 2.775, 16.615], [9.617, 8.888, 14.255], [10.734, 1.781, 21.931], [5.484, 0.538, 20.111], [7.684, 2.68, 18.839], [5.485, 7.358, 23.743], [5.604, 7.062, 18.34], [7.233, 9.753, 21.735], [10.733, 4.505, 21.737], [8.933, 2.519, 16.218], [7.075, 9.7, 19.578], [8.907, 1.361, 17.862], [7.235, 8.503, 23.318], [4.997, 8.136, 16.879], [9.371, 5.668, 15.894], [5.48, 4.548, 23.692], [8.981, 4.55, 23.693], [3.772, 6.055, 18.376], [7.234, 1.781, 21.931], [5.545, 5.753, 20.142], [8.986, 7.357, 23.743], [5.484, 0.667, 22.218], [2.298, 8.529, 19.037], [1.951, 10.917, 20.094], [3.734, 4.504, 21.733], [3.748, 4.469, 19.623], [7.166, 4.456, 19.597], [1.983, 0.668, 22.216], [5.274, 8.551, 19.678], [5.484, 5.918, 22.219], [5.483, 9.798, 23.691], [8.983, 0.669, 22.218], [7.234, 4.503, 21.735], [3.753, 0.677, 18.111], [3.734, 9.833, 19.598], [1.982, 9.798, 23.689], [0.461, 5.184, 17.844], [9.088, 10.292, 16.351], [3.734, 9.752, 21.734], [10.734, 3.254, 23.319], [1.819, 6.758, 18.001], [1.983, 5.918, 22.219], [1.983, 7.358, 23.743], [10.412, 7.823, 18.563], [0.665, 10.717, 17.811], [4.955, 5.814, 14.841], [0.92, 9.226, 12.248], [7.845, 7.935, 15.831], [1.26, 10.782, 14.175], [10.394, 2.617, 18.62], [8.868, 6.691, 14.17], [6.746, 1.989, 14.66], [6.323, 3.936, 13.612], [3.084, 8.112, 14.388], [7.001, 10.892, 17.967], [7.536, 8.017, 18.727], [3.731, 3.202, 18.0], [5.364, 8.208, 14.712], [3.999, 3.871, 15.738], [2.83, 1.447, 13.584], [2.558, 5.882, 16.226], [8.794, 6.859, 17.518], [0.638, 9.848, 15.817], [2.645, 3.56, 13.827]]}, "notes_on_the_results": {"known_limit": "Where our DFT code holds a lanthanide's 4f shell in the core, it uses pslibrary's PAW files with an added f projector. That projector was set by agreement with VASP, so a repeat in VASP isn't wholly independent. "}, "run_times": ["melt and quench of 2 cells with the learned potential PET-MAD, 64 runs (164 atoms): 2,757 to 4,960 s each on 4 vCPUs (AMD EPYC, Intel Xeon).", "r²SCAN relaxation in our DFT code, 127 runs (164 atoms): 118 to 1,465 s each on 16 vCPUs (AMD EPYC, Intel Xeon).", "HSE06 single point in our DFT code, 4 runs (164 atoms): 840 to 1,235 s each on 16 vCPUs (Intel Xeon)."]}